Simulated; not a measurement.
{"formula": "Si", "space_group": "Pm-3n", "property": "Bader charges", "method": {"name": "r²SCAN, with Bader's analysis of the density", "program": "our DFT code", "known_error": "In our tests on over 100 crystals, our DFT code's and VASP's mean charges of an element differed by 0.01 e in the median, and by about 0.3 e at most, in perchlorates, where our DFT code's match a calculation with all the electrons."}, "notes": ["A Bader charge is not an oxidation state: in a salt it's usually smaller, and in an alloy it also counts how the atoms share the space.", "Our own script averages the atoms' charges, and gives any maximum of the density on a bond between two like atoms of a non-metal or metalloid to those atoms.", "The remaining notes are on the crystal's structure and ground state.", "The gap in r²SCAN is typically 20 to 30% too narrow, by our tests."], "caution": "The crystal's structure or ground state is in some doubt; see the notes after the results.", "structure": {"cell": {"a": 10.188}, "sites": [["Si", "6c", 0.25, 0, 0.5], ["Si", "16i", 0.1837, 0.1837, 0.1837], ["Si", "24k", 0, 0.3079, 0.1172]], "relaxed_in": "r²SCAN", "starting_structure": "a calculated one from the Alexandria database"}, "values": {"mean_charges_e": {"Si": 0.0}, "mean_basin_volumes_Å3": {"Si": 22.0}}, "ground_state": {"method": "r²SCAN", "program": "our DFT code", "energy_above_hull_meV_per_atom": 93, "magnetic_order": "none"}, "notes_on_the_results": {"notes": ["The basins leave out 4% of the cell, where the density is under 0.001 electrons per bohr³.", "The remaining notes are on the crystal's structure and ground state.", "Another structure of this formula, a measured one (COD 4104917) in space group Fd-3m, lies 93 meV per atom below the crystal."]}, "run_times": {"this_property": ["Our DFT code, r²SCAN single point with Bader charges (46 atoms, 54 k-points): 18 s on 16 vCPUs (AMD EPYC)."]}}